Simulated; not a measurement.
{"series": "Knocking atoms off bare Ru(0001), then modified (added Cl: 6 in the cell, or 7.9 per nm²), along the normal", "what_changes": "the kicked atoms", "about": "These values are gathered from the members' own records, and the series may have further members that aren't given here. A pair of members is compared in the methods that have both. The methods disagree on it if two put it in opposite orders, each by more than any stated margin, and it's otherwise too close to tell if one is within that margin. Signs are counted likewise. A percentage is null where the mean size is within the margin. Agreement between methods doesn't show that they're right.", "quantities": [{"quantity": "the least kick that takes it off, in eV", "methods_and_checks": ["Molecular dynamics in r²SCAN in VASP, on few k-points, with each threshold found to within 3%. Where surfaces are compared, each has one site, chosen for its few bonds to the host, and beside a foreign atom if any is. It needn't be the easiest site. A group's atoms all get the same velocity, and the threshold for a recoil of just one of them could be quite different. A sample was searched again in other functionals. Three thresholds in r²SCAN were checked against electron-beam damage. A threshold's largest part is the energy to free an atom, which was checked by 24 elements' cohesive energies, without zero-point or spin–orbit terms. In r²SCAN those are a mean of 0.36 eV (6%) off, and the differences between elements 0.51 eV (25%), of which 94% have the right sign. The three thresholds meet the marks that were set beforehand, but those differences miss theirs, of 20%, so a comparison between elemental solids is rough."], "members": [{"member": "Cl from atom 62, with 3 bonds to Ru", "r²SCAN": 3.34}, {"member": "Ru from atom 36, with 12 bonds to Cl and Ru", "note": "The search was stopped unfinished, for want of computing time. A kick of 10.25 eV took the Ru off, as RuCl. The threshold may be much lower. It probably has to squeeze past another atom."}, {"member": "RuCl from atom 36, with 13 bonds to Cl and Ru", "note": "It probably has to squeeze past another atom.", "r²SCAN": 9.68}]}, {"quantity": "the frozen removal energy, in eV", "methods_and_checks": ["In VASP, on few k-points. The energy to take the kicked atoms far away with every atom frozen, theirs and the slab's, as single points on the r²SCAN structure. The slab and the free atoms are each neutral, and each the lowest that a few starting spins led to. The other methods start from r²SCAN's electronic states, and only rVV10 has long-range dispersion. Nothing relaxes, so it's more than a desorption energy. It can't be measured."], "members": [{"member": "Cl from atom 62, with 3 bonds to Ru", "r²SCAN": 3.22, "r²SCAN+rVV10": 3.45, "PBEsol": 3.56, "RPBE": 2.69}, {"member": "Ru from atom 36, with 12 bonds to Cl and Ru", "r²SCAN": 7.57, "r²SCAN+rVV10": 8.04, "PBEsol": 9.37, "RPBE": 6.9}, {"member": "RuCl from atom 36, with 13 bonds to Cl and Ru", "r²SCAN": 8.03, "r²SCAN+rVV10": 8.71, "PBEsol": 9.85, "RPBE": 6.79}], "agreement": {"margin": 0.1, "all methods": {"on_each_member's_sign": {"agree": 3, "disagree": 0}, "on_each_pair's_order": {"agree": 2, "disagree": 1}}, "r²SCAN+rVV10 against r²SCAN": {"on_each_member's_sign": {"agree": 3, "disagree": 0}, "on_each_pair's_order": {"agree": 3, "disagree": 0}, "mean_difference": 0.46, "mean_absolute_difference_as_percent_of_the_mean_size": 7.3, "mean_absolute_difference_in_changes_between_members_as_percent_of_their_mean_size": 9.4}, "PBEsol against r²SCAN": {"on_each_member's_sign": {"agree": 3, "disagree": 0}, "on_each_pair's_order": {"agree": 3, "disagree": 0}, "mean_difference": 1.32, "mean_absolute_difference_as_percent_of_the_mean_size": 21.0, "mean_absolute_difference_in_changes_between_members_as_percent_of_their_mean_size": 30.8}, "RPBE against r²SCAN": {"on_each_member's_sign": {"agree": 3, "disagree": 0}, "on_each_pair's_order": {"agree": 2, "disagree": 1}, "mean_difference": -0.813, "mean_absolute_difference_as_percent_of_the_mean_size": 13.0, "mean_absolute_difference_in_changes_between_members_as_percent_of_their_mean_size": 14.8}}}]}